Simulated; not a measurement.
{"material": "amorphous SiO₂/largely crystalline HfO₂ with an oxide layer of 75% Nd and 25% In", "family": "dipole layers between amorphous silica and largely crystalline hafnia", "design": {"dopant": "In", "codopant": "Nd", "share": 75}, "added_cations_1e14_per_cm2": {"In": 1.81, "Nd": 5.44}, "method": "Learned potentials made this structure. NEP89 quenched the two films, and PET-MAD relaxed them, and then, with every mass set to 25 u, melted the middle of the stack at 5000 K, held it at 3200 K for 4.5 ps, cooled it to 1400 K in 9 ps and then to 100 K, and relaxed it. r²SCAN in our DFT code at 500 eV (PAW, Γ point, dipole correction) then relaxed it for up to 12 steps, towards 0.12 eV/Å. Atoms tagged 0 stayed where the potentials put them, and those tagged 2 moved as one body. The undoped stacks' and crystalline oxides' values were calculated beforehand in our DFT code, with the same PAW files. A threshold shift is the vacuum step of a blank, which is the same stack with a layer of HfO₂, less this stack's. The learned potential is poor for open 4f shells, so it melted La in place of Nd, and only the DFT relaxation tells the two apart. There Nd is trivalent, with its 4f electrons held in the core, so their levels are left out of the gap.", "check_against_measurements": "This method missed its check: for six elements, differences between mean shifts were 0.32 V off, where 0.25 was allowed and predicting no change gives 0.44. That supports a large change's direction, and not its size. The other quantities are unchecked. No measured shift was compared for In. No measured shift was compared for Nd.", "limits": "There is no silicon channel, gate metal or fixed charge, and the layer was put at the interface by hand. The potentials have no explicit long-range electrostatics. PET-MAD's energies favour large dipoles more than r²SCAN's do, so it probably exaggerates differences between layers. The slab's free faces can set its gap. The melt's height is fixed by an assumed volume for each oxide, which the added thickness mostly repeats.", "note": "This is one small glass. Its step scatters from glass to glass by 0.6 to 1.2 V, depending on the layer, so only the mean of many is a prediction. A state's shares are as our DFT code divides it among the atoms, and another division would give other shares.", "caution": "Some of these results are doubtful; see the notes after them.", "zero_of_the_shifts": "The blank only adds HfO₂ to HfO₂, which should shift nothing, yet its vacuum step lies 0.26 ± 0.05 V from that of the stack with no layer, for an unknown cause. So the zero of these shifts is unsure by about that much, and those from the blank were mostly more negative than the measured ones.", "threshold_shift_of_all_cells_V": {"mean": -0.506, "standard_error": 0.07, "cells": 128, "mean_from_the_stack_with_no_layer": -0.242}, "r2SCAN": {"vacuum_step_hafnia_less_silica_eV": 0.88, "slab_gap_eV": 2.523, "highest_filled_state_shares": {"O": 0.94, "Si": 0.0, "Hf": 0.03, "In": 0.0, "Nd": 0.03}, "lowest_empty_state_shares": {"O": 0.57, "Si": 0.43, "Hf": 0.0, "In": 0.0, "Nd": 0.0}, "threshold_shift_V": -2.469, "largest_force_left_eV_per_angstrom": 0.467, "dopants": {"In": {"effective_coordination_number": 5.39, "oxygen_bond_angstrom": 2.141, "share_of_its_oxygens_on_Si": 0.09, "share_of_its_oxygens_on_Hf": 0.91}, "Nd": {"effective_coordination_number": 5.49, "oxygen_bond_angstrom": 2.395, "share_of_its_oxygens_on_Si": 0.44, "share_of_its_oxygens_on_Hf": 0.52}}, "Si_O_Si_bridges": 43, "oxygens_on_one_Si": 9, "O_O_bonds": 0}, "structure_from_the_learned_potentials": {"cell_angstrom": [10.5, 10.5, 29.0], "elements": "O Si O O Si O O O O O O O Si Si O O Si Si O O Si O O O O O O Si Si O Si Si O Si Si Si O Si O O O Si Si O O O O O Si Si O O Si Si O O O O O O Si O O O O Si O O O O Si O O O O Hf O O Hf O O O O O O O Hf O O O O O O Hf O O O O Hf O O O Hf Hf O O Hf Hf O O O O O O O O Hf O Hf O Hf Hf O Hf O Hf O Hf O Hf Hf O Hf O O Hf O Hf Hf O O Hf O Hf In O Nd O O Nd Nd O O O Nd Nd In O O O Nd O O O", "tags": "11101010001001110000010010011111101100010101111100010010000101001011001012222211221111222121212211221211112221111112122212222121211121212221121111111111111111111111", "positions_angstrom": [[2.172, 3.041, 9.737], [2.32, 9.262, 13.219], [1.204, 9.046, 11.958], [10.174, 3.996, 5.053], [5.148, 3.281, 13.26], [6.128, 1.006, 5.53], [5.435, 0.463, 11.745], [4.032, 7.667, 8.154], [0.287, 7.834, 7.368], [8.171, 8.088, 7.718], [3.844, 9.141, 12.61], [9.475, 1.37, 5.444], [5.433, 10.312, 6.425], [3.683, 3.525, 9.222], [10.051, 8.603, 9.719], [7.97, 0.998, 12.683], [9.619, 8.668, 8.118], [2.504, 10.096, 6.686], [2.319, 4.42, 5.431], [2.261, 8.677, 5.884], [0.765, 8.012, 5.824], [7.09, 6.987, 9.817], [1.303, 0.606, 6.313], [10.314, 9.224, 5.213], [7.579, 6.33, 12.421], [5.412, 8.695, 6.107], [7.575, 3.194, 5.354], [1.148, 5.694, 12.432], [5.067, 9.376, 11.581], [4.583, 2.169, 9.383], [6.683, 7.09, 11.388], [6.798, 1.403, 11.728], [0.563, 1.762, 11.21], [4.936, 7.294, 6.85], [4.149, 5.537, 11.707], [0.738, 3.228, 10.586], [6.409, 2.52, 7.657], [6.594, 1.3, 8.718], [6.242, 6.45, 7.297], [0.965, 4.192, 11.861], [8.523, 5.543, 8.276], [0.727, 8.041, 10.732], [10.264, 0.127, 6.097], [7.329, 1.296, 10.094], [4.87, 4.855, 12.974], [4.276, 9.387, 10.139], [2.714, 6.095, 12.2], [4.544, 0.643, 16.258], [9.132, 2.937, 5.761], [0.816, 5.0, 5.685], [6.099, 10.469, 7.908], [2.093, 7.809, 9.88], [6.217, 2.586, 6.032], [9.75, 4.507, 8.15], [2.218, 8.446, 14.575], [9.269, 3.171, 7.365], [0.504, 5.069, 7.283], [4.152, 6.164, 5.973], [0.719, 6.55, 5.12], [6.512, 8.705, 11.699], [3.755, 4.588, 6.204], [3.679, 2.577, 13.072], [2.544, 9.824, 8.278], [3.454, 4.271, 7.768], [0.273, 6.662, 11.414], [7.463, 6.754, 8.29], [4.079, 4.61, 10.37], [10.185, 3.966, 9.606], [3.888, 0.28, 6.284], [4.923, 3.544, 5.705], [3.242, 8.637, 9.139], [9.679, 10.195, 7.56], [1.513, 0.48, 16.59], [2.759, 2.418, 21.927], [0.033, 2.41, 22.122], [4.163, 7.659, 22.418], [2.791, 0.661, 23.878], [8.043, 0.662, 23.879], [0.041, 4.006, 18.444], [3.679, 0.678, 20.224], [0.027, 5.906, 22.127], [8.037, 4.161, 23.893], [1.021, 2.09, 18.907], [7.44, 7.737, 15.974], [3.864, 2.418, 18.202], [1.898, 7.28, 18.845], [9.41, 4.157, 22.418], [2.787, 4.158, 23.888], [0.352, 0.655, 23.937], [6.55, 5.406, 17.073], [2.75, 5.904, 21.93], [6.895, 7.424, 19.255], [8.0, 5.904, 21.932], [7.995, 5.816, 19.801], [8.009, 2.42, 21.932], [0.033, 9.405, 22.119], [6.751, 4.238, 19.614], [1.63, 4.457, 19.622], [1.5, 2.409, 23.51], [8.04, 7.657, 23.883], [9.301, 0.504, 15.919], [5.598, 7.664, 23.947], [5.93, 7.377, 17.353], [10.495, 0.634, 17.921], [3.899, 7.731, 20.413], [9.142, 2.438, 18.018], [4.163, 4.161, 22.417], [6.752, 2.412, 23.515], [5.279, 9.409, 22.126], [3.699, 9.636, 18.224], [9.069, 0.668, 20.155], [9.23, 3.994, 20.288], [9.464, 5.774, 18.416], [4.062, 4.119, 20.266], [6.367, 9.512, 17.997], [0.348, 7.658, 23.942], [5.249, 4.23, 18.004], [5.603, 0.661, 23.94], [9.415, 7.655, 22.415], [5.596, 4.161, 23.946], [7.727, 9.462, 19.643], [4.169, 0.662, 22.414], [2.788, 7.657, 23.885], [6.747, 5.91, 23.518], [5.284, 2.413, 22.125], [7.822, 2.364, 19.689], [5.276, 5.912, 22.131], [2.68, 9.263, 19.808], [2.757, 9.408, 21.929], [3.062, 5.958, 19.828], [9.011, 8.938, 15.968], [5.662, 2.902, 14.707], [1.499, 9.405, 23.51], [9.061, 9.475, 18.072], [8.009, 9.408, 21.93], [2.721, 2.588, 19.825], [0.345, 4.156, 23.944], [9.42, 0.657, 22.412], [6.75, 9.409, 23.512], [0.895, 9.736, 19.122], [9.185, 7.728, 20.314], [1.496, 5.905, 23.514], [3.863, 4.406, 16.429], [5.126, 0.627, 18.339], [10.406, 7.746, 18.596], [5.059, 6.802, 11.324], [2.219, 6.191, 16.009], [6.428, 2.329, 17.921], [6.54, 0.683, 19.91], [7.656, 2.353, 15.851], [2.97, 1.284, 11.41], [1.001, 4.355, 16.775], [6.172, 2.851, 12.032], [0.004, 7.718, 16.476], [10.049, 0.48, 13.465], [8.712, 5.986, 14.441], [3.16, 9.547, 16.203], [8.687, 3.906, 14.784], [4.498, 6.051, 18.477], [9.436, 8.978, 14.048], [3.132, 2.391, 15.779], [4.219, 7.714, 16.335], [2.056, 0.344, 13.463], [0.722, 5.834, 13.954]]}, "structure_after_r2SCAN": {"cell_angstrom": [10.5, 10.5, 29.0], "elements": "O Si O O Si O O O O O O O Si Si O O Si Si O O Si O O O O O O Si Si O Si Si O Si Si Si O Si O O O Si Si O O O O O Si Si O O Si Si O O O O O O Si O O O O Si O O O O Si O O O O Hf O O Hf O O O O O O O Hf O O O O O O Hf O O O O Hf O O O Hf Hf O O Hf Hf O O O O O O O O Hf O Hf O Hf Hf O Hf O Hf O Hf O Hf Hf O Hf O O Hf O Hf Hf O O Hf O Hf In O Nd O O Nd Nd O O O Nd Nd In O O O Nd O O O", "tags": "11101010001001110000010010011111101100010101111100010010000101001011001012222211221111222121212211221211112221111112122212222121211121212221121111111111111111111111", "positions_angstrom": [[2.209, 2.89, 9.609], [2.212, 9.216, 13.002], [1.297, 9.062, 11.63], [10.174, 3.996, 5.053], [5.054, 3.276, 13.152], [6.128, 1.006, 5.53], [5.364, 0.415, 11.678], [4.032, 7.667, 8.154], [0.287, 7.834, 7.368], [8.171, 8.088, 7.718], [3.826, 9.072, 12.656], [9.475, 1.37, 5.444], [5.433, 10.312, 6.425], [3.707, 3.484, 9.193], [9.996, 8.603, 9.692], [7.791, 1.011, 12.754], [9.619, 8.668, 8.118], [2.504, 10.096, 6.686], [2.319, 4.42, 5.431], [2.261, 8.677, 5.884], [0.765, 8.012, 5.824], [7.052, 6.986, 9.801], [1.303, 0.606, 6.313], [10.314, 9.224, 5.213], [7.522, 6.18, 12.356], [5.412, 8.695, 6.107], [7.575, 3.194, 5.354], [1.055, 5.607, 12.259], [5.018, 9.306, 11.602], [4.638, 2.136, 9.34], [6.642, 7.029, 11.387], [6.698, 1.393, 11.702], [0.562, 1.661, 11.034], [4.936, 7.294, 6.85], [4.065, 5.539, 11.658], [0.786, 3.133, 10.457], [6.409, 2.52, 7.657], [6.594, 1.3, 8.718], [6.242, 6.45, 7.297], [1.086, 4.096, 11.694], [8.523, 5.543, 8.276], [0.696, 7.959, 10.592], [10.264, 0.127, 6.097], [7.314, 1.272, 10.103], [4.767, 4.849, 12.918], [4.134, 9.354, 10.191], [2.624, 6.104, 12.147], [4.432, 0.444, 15.624], [9.132, 2.937, 5.761], [0.816, 5.0, 5.685], [6.099, 10.469, 7.908], [2.01, 7.66, 9.675], [6.217, 2.586, 6.032], [9.75, 4.507, 8.15], [1.884, 8.317, 14.254], [9.269, 3.171, 7.365], [0.504, 5.069, 7.283], [4.152, 6.164, 5.973], [0.719, 6.55, 5.12], [6.466, 8.65, 11.705], [3.755, 4.588, 6.204], [3.62, 2.525, 12.876], [2.544, 9.824, 8.278], [3.454, 4.271, 7.768], [0.218, 6.579, 11.232], [7.463, 6.754, 8.29], [4.002, 4.59, 10.332], [10.203, 3.924, 9.567], [3.888, 0.28, 6.284], [4.923, 3.544, 5.705], [3.184, 8.587, 9.123], [9.679, 10.195, 7.56], [1.512, 0.293, 16.131], [2.661, 2.229, 21.172], [-0.064, 2.22, 21.367], [4.066, 7.47, 21.662], [2.694, 0.472, 23.123], [7.945, 0.472, 23.124], [-0.019, 3.717, 17.725], [3.639, 0.525, 19.459], [-0.071, 5.717, 21.371], [7.939, 3.971, 23.138], [0.918, 1.824, 18.354], [7.235, 7.736, 15.171], [3.817, 2.281, 17.466], [1.799, 6.661, 17.645], [9.312, 3.967, 21.662], [2.69, 3.969, 23.133], [0.255, 0.465, 23.182], [6.587, 5.352, 16.112], [2.653, 5.714, 21.175], [6.842, 7.271, 18.495], [7.903, 5.715, 21.177], [7.923, 5.612, 19.04], [7.912, 2.231, 21.177], [-0.064, 9.215, 21.363], [6.684, 4.093, 18.74], [1.541, 4.221, 18.92], [1.403, 2.22, 22.755], [7.942, 7.468, 23.128], [9.366, 0.337, 15.376], [5.501, 7.475, 23.192], [5.838, 7.319, 16.609], [10.382, 0.386, 17.362], [3.623, 7.517, 19.636], [9.053, 2.197, 17.345], [4.066, 3.971, 21.662], [6.654, 2.223, 22.759], [5.182, 9.22, 21.37], [3.889, 9.257, 17.619], [9.053, 0.439, 19.367], [9.127, 3.82, 19.553], [9.337, 5.456, 17.563], [3.966, 3.956, 19.58], [6.421, 9.426, 17.199], [0.251, 7.468, 23.187], [5.287, 4.086, 16.957], [5.505, 0.471, 23.185], [9.317, 7.466, 21.659], [5.498, 3.971, 23.191], [7.689, 9.265, 18.892], [4.071, 0.473, 21.658], [2.69, 7.468, 23.13], [6.649, 5.72, 22.762], [5.187, 2.224, 21.369], [7.716, 2.203, 18.962], [5.179, 5.723, 21.376], [2.676, 9.202, 19.115], [2.66, 9.218, 21.174], [3.02, 5.707, 19.001], [8.889, 8.8, 15.201], [5.6, 2.887, 14.583], [1.402, 9.215, 22.754], [9.047, 9.2, 17.348], [7.912, 9.218, 21.175], [2.663, 2.448, 19.095], [0.248, 3.967, 23.188], [9.322, 0.467, 21.657], [6.652, 9.22, 22.756], [0.895, 9.305, 18.363], [9.158, 7.466, 19.536], [1.398, 5.715, 22.759], [3.699, 4.326, 15.707], [5.094, 0.489, 17.63], [10.357, 7.426, 17.791], [4.996, 6.786, 11.264], [2.18, 5.977, 15.402], [6.379, 2.14, 17.221], [6.5, 0.488, 19.208], [7.632, 1.949, 15.261], [2.998, 1.186, 11.225], [1.026, 3.825, 16.102], [6.074, 2.852, 11.914], [-0.426, 7.317, 15.682], [10.055, 0.624, 13.124], [8.49, 5.64, 14.462], [3.097, 9.349, 15.696], [8.794, 3.475, 14.362], [4.58, 5.819, 17.752], [9.458, 9.068, 13.344], [2.849, 2.194, 15.308], [4.133, 7.507, 15.576], [2.003, 0.316, 13.228], [0.484, 5.651, 13.72]]}, "notes_on_the_results": {"known_limit": "Where our DFT code holds a lanthanide's 4f shell in the core, it uses pslibrary's PAW files with an added f projector. That projector was set by agreement with VASP, so a repeat in VASP isn't wholly independent. "}, "run_times": ["melt and quench of 2 cells with the learned potential PET-MAD, 64 runs (164 atoms): 2,383 to 6,488 s each on 4 vCPUs (AMD EPYC, Intel Xeon).", "r²SCAN relaxation in our DFT code, 128 runs (164 atoms): 178 to 1,226 s each on 16 vCPUs (AMD EPYC, Intel Xeon).", "HSE06 single point in our DFT code, 4 runs (164 atoms): 500 to 1,017 s each on 16 vCPUs (AMD EPYC, Intel Xeon)."]}